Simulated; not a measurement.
{"formula": "AgBr", "space_group": "Fm-3m", "property": "relaxed structure and ground state", "method": {"name": "BEEF-vdW", "program": "VASP 6.6.1", "in_general": "The crystal is relaxed with density functional theory in VASP, a plane-wave PAW code, using BEEF-vdW, a nonlocal van der Waals functional that was trained on molecules, solids and surfaces, with spin. DFT starts from a learned potential's guess (PET-MAD or PET-OMat) where that lies near the starting structure, and from the starting structure too where the guess goes far. A few collinear magnetic orders are tried wherever a moment survives, and the relaxation keeps the starting symmetry unless such an order lowers it. All this is at 0 K, for perfectly ordered crystals, without zero-point energy, spin–orbit coupling or a Hubbard U. VASP gives the energies, forces and stresses, and our own optimiser moves the atoms and the cell, with the stress corrected for the finite cutoff."}, "values": {"volume_Å3_per_atom": 26.21, "density_g_per_cm3": 5.95, "formation_energy_eV_per_atom": -0.385, "band_gap_eV": 0.92, "least_direct_gap_eV": 2.39, "magnetic_order": "none"}, "structure": {"cell": {"a": 5.941}, "sites": [["Ag", "4a", 0, 0, 0], ["Br", "4b", 0.5, 0.5, 0.5]], "relaxed_in": "BEEF-vdW", "starting_structure": "a measured one from the Crystallography Open Database", "before_relaxation": {"space_group": "Fm-3m", "cell": {"a": 5.772}, "sites": [["Ag", "4a", 0, 0, 0], ["Br", "4b", 0.5, 0.5, 0.5]]}}, "measured": ["Measured at an unlisted temperature: a = 5.772 Å (Hull and Keen, Physical Review B, 1999; COD 9011682). The relaxed volume is 9.0% larger."], "notes_on_the_results": {"notes": ["Relaxed AgBr: space group Fm-3m, 2 atoms in the primitive cell, 26.21 Å³ per atom, 5.95 g/cm³", "Neighbours: Ag has 6 Br at 2.97 Å [AgBr₆ octahedron]. Br has 6 Ag at 2.97 Å.", "Formation energy: −0.385 eV per atom, from fcc Ag (space group Fm-3m) and solid Br₂ (space group Cmce).", "Magnetism: no moments. No lower state came from starting with parallel or opposed spins.", "Band gap (BEEF-vdW): 0.92 eV, indirect, from L to Γ. The least direct gap is 2.39 eV, at Γ."]}, "run_times": {"this_calculation": ["VASP, BEEF-vdW single point, 5 runs: from 10 s (2 atoms, 5×5×5 k-mesh, spin-polarised, light settings) to 27 s (4 atoms, 64 k-points, spin-polarised, light settings) on 16 vCPUs, summing to 75 s.", "The learned potential PET-OMat, finite-difference Hessian to precondition DFT's relaxation (2 atoms): 12 s on 4 vCPUs (AMD EPYC).", "VASP, BEEF-vdW relaxation (2 atoms, 5×5×5 k-mesh, 3 steps): 34 s on 16 vCPUs (AMD EPYC).", "VASP, BEEF-vdW single point with band energies (2 atoms, 7×7×7 k-mesh, bands at 109 k-points): 21 s on 16 vCPUs (AMD EPYC).", "Together these used 35 vCPU-minutes."]}}